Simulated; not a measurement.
{"title": "Diffusion of Cd through CsCl-type RuSi, by Si vacancies", "series": ["Cd in silicides, on a non-metal's site", "Guests in CsCl-type RuSi, on the Si site"], "method": "Plane-wave PAW DFT in our DFT code, in a neutral periodic cell of the ideal crystal, of fixed size, at 0 K, with no zero-point energy or spin–orbit coupling. The learned potential PET-OMat-S 1.0 proposed starting structures, and gives none of the values. r²SCAN relaxed them with quicker settings: a 2×2×2 k-mesh, a smearing of 0.2 eV, coarser grids, larger cores for a host's late metals, and plane waves that fade out around 390 eV. r²SCAN's energies are single points at those structures, on a 6×6×6 mesh (interpolated from a coarser one) with that cutoff at 450 eV and a search for lower electronic and magnetic states, and are extrapolated from a smearing of 0.1 eV to none. PBEsol, RPBE and optB86b-vdW gave single points on the coarse mesh, with spin only where r²SCAN has moments and with those structures stretched to each one's own lattice, and take r²SCAN's correction for the mesh.", "search": "The potential found 7 forms and tried 34 paths between them. r²SCAN then made 8 relaxations, screened the saddles that could matter by single points, and made 2 climbing-image elastic bands, from bent starts. No saddle's vibrations were calculated. The search allows one vacancy, within 5.3 Å of the guest, and at most one host atom on a wrong site, so it leaves out clusters of vacancies. This is diffusion through the perfect lattice, while in a real film grain boundaries are often much faster.", "definitions": "The migration barrier is the highest saddle of the lowest path found on which the guest can travel without end, over the defect's lowest form. The pair has to travel as a whole, so the vacancy must also get round the guest, or leave it and come back. A binding energy is positive where the two attract. The activation energies are the highest saddle over the lone guest on its site, with and without the cost of making the vacancy, and hold at low temperature while few guests are paired. But where a vacancy costs less than the binding energy, most guests on these sites are paired in equilibrium, so the one with equilibrium vacancies counts from the pair, and equals the migration barrier. Clusters aren't allowed for. A guest that prefers another sort of site has to pay that difference too. A removed host atom goes to a reservoir at either of two limits. Each is where the host meets that pure element (hexagonal close-packed Ru; diamond-cubic Si) or, if that comes first, where the other element's vacancies cost nothing. Each method has its own limits, which are named as in r²SCAN. These are outer bounds, which ignore antisites, the host's other compounds and any that the guest would form. A relaxation volume is by how much the defect would swell a free crystal, and directions are on the conventional cell's three axes.", "known_errors": "Against measurements, the main method's activation energies with equilibrium vacancies, taken at a pure element's chemical potential or midway between the two and not at these records' narrower limits, were 51% off on average (2.25 eV, and at worst 101% too high, for Mo in MoSi₂) for 10 cases in TiC, ZrC, NbC, NiAl, MoSi₂, TiSi₂, CoSi₂ and TiN, and 9 were too high. That misses our mark for the values. The other functionals erred alike. The cell's size and the search's limits explain a part. The rest, which wasn't tested, is probably that real samples are off stoichiometry, and diffuse by clusters of defects or along boundaries. So diffusion in a real film may be many decades faster. The barrier wasn't checked apart from the other terms. In tests, a final mesh 1.6 times as dense moved 9 barriers by 0.01 eV on average (0.4% of their size, and 0.03 eV at most), and 21 vacancies' formation energies by 0.03 eV on average (1.4% of their size, and 0.13 eV at most). Cells of twice the size moved 14 barriers by 0.09 eV on average (3.0% of their size, and 0.39 eV at most), and 12 vacancies' formation energies by 0.07 eV on average (2.3% of their size, and 0.29 eV at most). VASP in our DFT code's place moved 7 barriers by 0.01 eV on average (0.3% of their size, and 0.02 eV at most), and 4 vacancies' formation energies by 0.01 eV on average (0.3% of their size, and 0.02 eV at most). The search can miss a lower path or form. Of 53 routes that a test searched again, twice as hard and with other potentials, 4 ended with a saddle or a resting form over 0.1 eV lower, and 2 with one that much higher, by up to 23% of the barrier. Binding energies are less sure in proportion. The denser mesh moved 7 of them by 0.03 eV on average (9% of their size, and 0.06 eV at most), and the larger cells moved 10 by 0.04 eV (10%, and 0.14 eV at most).", "doubts": ["Some of these results are doubtful; see the notes after them."], "host": {"name": "CsCl-type RuSi", "structure": "CsCl type", "space_group": "Pm-3m (221)", "r²SCAN lattice constants, Å": [2.914, 2.914, 2.914], "r²SCAN bulk modulus, GPa": 279, "supercell": "108 sites, at least 12.36 Å from their images", "formation energy, eV per atom": {"r²SCAN": -0.65, "PBEsol": -0.71, "RPBE": -0.6, "optB86b-vdW": -0.59}, "r²SCAN mean Bader charges, e": {"Ru": -0.78, "Si": 0.78}, "r²SCAN chemical potentials, in eV from the pure elements'": {"Si-rich": {"Ru": -1.3, "Si": 0.0}}}, "values": {"migration barrier, eV": {"r²SCAN": 2.23, "PBEsol": 2.21, "RPBE": 1.94, "optB86b-vdW": 2.0}, "vacancy's formation energy, eV": {"against pure Si": {"PBEsol": 0.92, "RPBE": 0.47, "optB86b-vdW": 0.6}, "Ru-rich (where Si vacancies cost nothing)": {"r²SCAN": 0.0, "PBEsol": 0.0, "RPBE": 0.0, "optB86b-vdW": 0.0}, "Si-rich": {"PBEsol": 0.92, "RPBE": 0.47, "optB86b-vdW": 0.6}}, "activation energy with equilibrium vacancies, eV": {"Ru-rich (where Si vacancies cost nothing)": {"r²SCAN": 2.47, "PBEsol": 2.37, "RPBE": 2.02, "optB86b-vdW": 2.1}, "Si-rich": {"r²SCAN": 2.74, "PBEsol": 3.29, "RPBE": 2.49, "optB86b-vdW": 2.7}}, "binding energy of the lowest pair, eV": {"r²SCAN": -0.24, "PBEsol": -0.16, "RPBE": -0.08, "optB86b-vdW": -0.1}, "activation energy at a fixed concentration of vacancies, eV": {"r²SCAN": 2.47, "PBEsol": 2.37, "RPBE": 2.02, "optB86b-vdW": 2.1}, "r²SCAN binding energy of a pair 5.05 Å apart, partly with the quicker settings, eV": -0.39, "the path's highest hop that moves the guest": {"in which": "the guest moves 2.67 Å", "its top over the lowest pair, eV": {"r²SCAN": 2.23, "PBEsol": 2.21, "RPBE": 1.94, "optB86b-vdW": 2.0}}, "directions": "That barrier is for travel in all three dimensions."}, "rates": {"about": "Each is log₁₀ of a rate in s⁻¹, as ν exp(−E/kT) with that functional's energy. ν is 3.7 THz, the frequency in a sine-shaped well of the limiting hop's r²SCAN height, length and mass. That leaves out the entropy and the number of equivalent hops, which can add two or more decades, and an error of 0.1 eV is 0.75 decades at 400 °C.", "one pair's passages over the highest saddle": {"100 °C": {"r²SCAN": -17.5, "PBEsol": -17.3, "RPBE": -13.7, "optB86b-vdW": -14.5}, "400 °C": {"r²SCAN": -4.1, "PBEsol": -4.0, "RPBE": -2.0, "optB86b-vdW": -2.4}, "800 °C": {"r²SCAN": 2.1, "PBEsol": 2.2, "RPBE": 3.4, "optB86b-vdW": 3.2}}}, "the lowest form, in r²SCAN": {"form": "The guest is on a site of Si, 0.12 Å from its centre. Empty site: Si (2.8 Å from the guest).", "guest's nearest atoms' distances, Å": {"Ru": [2.61, 2.61, 2.61, 2.61, 2.69, 2.69, 2.69, 2.69], "Si": [2.91, 2.91, 2.91, 2.91, 3.01]}, "guest's Bader charge, e": 0.36, "guest's Bader volume, Å³": 13.3, "guest's moment, μB": 0.0, "relaxation volume, Å³": 1.5, "atoms around the guest (x y z from it, Å)": "Ru 1.57 -1.36 1.58; Ru 1.57 -1.36 -1.58; Ru -1.58 -1.36 1.58; Ru -1.57 -1.36 -1.58; Ru 1.51 1.64 1.51; Ru -1.51 1.64 -1.51; Ru -1.51 1.64 1.51; Ru 1.51 1.64 -1.51; Si 0.00 0.10 2.91; Si 0.00 0.10 -2.91; Si 2.91 0.10 0.00; Si -2.91 0.10 0.00; Si 0.00 3.01 0.00"}, "the highest saddle, in r²SCAN": {"on a hop in which": "the guest moves 2.67 Å", "guest's nearest atoms' distances, Å": {"Ru": [2.41, 2.41, 2.41, 2.41]}, "guest's Bader charge, e": 0.41, "guest's Bader volume, Å³": 15.1, "guest's moment, μB": 0.0, "relaxation volume, Å³": 7.6, "atoms around the guest (x y z from it, Å)": "Ru 1.71 0.00 -1.71; Ru -1.70 0.00 -1.71; Ru -1.70 0.00 1.71; Ru 1.70 0.00 1.71; Si 0.00 -1.44 -2.87; Si 0.00 1.44 -2.87; Si -2.87 -1.44 0.00; Si -2.87 1.44 0.00; Si 2.87 -1.44 0.00; Si 2.87 1.44 0.00; Si 0.00 -1.44 2.88; Si 0.00 1.44 2.88"}, "path": {"about": "Energies here are r²SCAN's with the quicker settings, over form A, which is the lowest with the final ones. These hops can be repeated without end, and each round advances the guest by 2.06 Å along [1 -1 0] on average.", "forms": {"A": {"energy, eV": 0.0, "form": "The guest is on a site of Si, 0.12 Å from its centre. Empty site: Si (2.8 Å from the guest)."}, "B": {"energy, eV": 0.02, "form": "The guest is on a site of Si, 0.0 Å from its centre. Empty site: Si (4.1 Å from the guest)."}}, "hops": [{"from": "A", "to": "B", "in which": "an atom of Si moves 2.73 Å", "top, eV": 1.62}, {"from": "B", "to": "A", "in which": "an atom of Si moves 2.73 Å", "top, eV": 1.62}, {"from": "A", "to": "A", "in which": "the guest moves 2.67 Å", "top, eV": 2.25}]}, "notes_on_the_results": {"doubts": ["In r²SCAN the guest and a vacancy on the Si sites still repel by 0.39 eV when 5.05 Å apart. If that comes from the cell's size, that site's solution, binding and activation energies are off by up to as much."]}, "run_times": ["r²SCAN relaxation of the perfect supercell, in our DFT code (108 atoms): 90 s on 16 vCPUs (Intel Xeon).", "r²SCAN single points at the full cutoff, on the fine mesh with a search for lower electronic states, and on the coarse mesh, in our DFT code, 6 runs (107 to 108 atoms): 38 to 42 s each on one H100.", "single points in PBEsol, RPBE, optB86b-vdW, in our DFT code, 4 runs (107 to 108 atoms): 11 to 18 s each on one H100.", "relaxations of a reference crystal or molecule in each functional, in our DFT code, 8 runs (2 to 8 atoms): 6 to 22 s each on 8 vCPUs (AMD EPYC, Intel Xeon 6975P-C, Intel Xeon Platinum 8488C).", "a search for forms and paths with the learned potential PET-OMat-S 1.0, which only proposes structures (107 atoms): 347 s on 8 vCPUs (AMD EPYC).", "a stretch of the search for the lowest path, which is many r²SCAN relaxations and elastic bands, in our DFT code (107 atoms): 41 s on one H100.", "a search for single sites' forms with the learned potential PET-OMat-S 1.0, which only proposes structures, 2 runs (107 to 108 atoms): 89 to 144 s each on 4 vCPUs (AMD EPYC, Intel Xeon).", "r²SCAN relaxations of one site, in our DFT code, 2 runs (107 to 108 atoms): 56 to 81 s each on 8 vCPUs (AMD EPYC, AMD EPYC 9755)."]}